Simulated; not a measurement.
{"formula": "NiPtAu2Sn6", "space_group": "P2_1/c", "property": "orbital make-up of the electronic states", "method": {"name": "r²SCAN, with Löwdin's projections of the states", "program": "our DFT code", "known_error": "In our tests on 61 crystals, our DFT code and VASP agreed within 0.05 eV on a centre and 1 point on a share nine times in ten, but another choice of orbitals often changes a share by 10 to 60% of itself, and typically moves a centre by 0.1 eV, or by 0.3 for an early metal's d and 0.7 for a metal's p."}, "notes": ["Our DFT code projects the states on free atoms' orbitals, made orthogonal by Löwdin's method, and our own script averages over energy, so counts and shares are approximate.", "A shell's centre is the mean energy of the middle 80% of its filled states, over all its element's atoms, and its marks are the means around their 10% and 90% points. Its count includes its share of the bonds, so a formally empty shell has one too.", "Energies are from the Fermi level, and states are counted down to −12 eV, or −17 for Sn 5s and Sn 5p. A shell may have gaps between its marks, so its centre is a mean and needn't be a level. Weight in a distant band can pull a mark far out, and the centre too.", "Densities of states are of both spins, and are converged to about 5%, except beside narrow peaks and in dips. Those at the Fermi level are averaged over about 0.1 eV, so beside a steep edge they take in its tail.", "The rest of the states lies in shells that aren't named, such as most elements' outer s, or in no orbital, as between the atoms. Most metals' empty p shells aren't projected on, so their neighbours' counts and shares take in part of that weight.", "These states are calculated without spin–orbit coupling, which would split Au 5d, Pt 5d and Sn 5p.", "The remaining notes are on the crystal's structure and ground state.", "r²SCAN puts grey tin, the reference for Sn, about 0.1 eV per atom too far below white tin, the metal (against the real difference in Mehl et al., arXiv:2010.07168). So a metal's formation energy can be about 0.1 eV too high for each Sn atom, as our fit to measured intermetallics also finds, with a wide scatter. That changes its energy above the hull only where elemental Sn is a competing phase."], "values": {"filled_shells": {"Ni 3d": {"electrons_per_atom": 8.9, "centre_eV": -2.17, "lower_mark_eV": -3.3, "upper_mark_eV": -1.2}, "Pt 5d": {"electrons_per_atom": 9.0, "centre_eV": -3.75, "lower_mark_eV": -5.5, "upper_mark_eV": -2.3}, "Au 5d": {"electrons_per_atom": 9.6, "centre_eV": -5.08, "lower_mark_eV": -6.3, "upper_mark_eV": -3.7}, "Sn 5s": {"electrons_per_atom": 1.6, "centre_eV": -7.15, "lower_mark_eV": -9.9, "upper_mark_eV": -2.1}, "Sn 5p": {"electrons_per_atom": 2.5, "centre_eV": -3.37, "lower_mark_eV": -7.6, "upper_mark_eV": -0.6}}, "states_at_the_fermi_level_per_eV_per_atom": 0.36, "mean_states_per_eV_per_atom_in_ranges_from_the_fermi_level": {"−1.5 to 0 eV": 0.49, "−0.3 to 0 eV": 0.4, "0 to 0.3 eV": 0.36, "0 to 1.5 eV": 0.37}, "shares_at_the_fermi_level_percent": {"Sn 5p": 61, "Sn 5s": 12, "Ni 3d": 9, "Au 5d": 5, "Pt 5d": 5, "the rest": 8}, "states_at_the_fermi_level_per_eV_per_atom_of_its_element": {"Ni 3d": 0.33, "Pt 5d": 0.17, "Au 5d": 0.088, "Sn 5s": 0.069, "Sn 5p": 0.37}}, "structure": {"cell": {"a": 7.12, "b": 6.542, "c": 11.758, "beta": 125.7}, "sites": [["Ni", "2a", 0, 0, 0], ["Pt", "2d", 0.5, 0, 0.5], ["Au", "4e", 0.2197, 0.1398, 0.7371], ["Sn", "4e", 0.1002, 0.1826, 0.4198], ["Sn", "4e", 0.225, 0.6693, 0.4123], ["Sn", "4e", 0.3924, 0.5244, 0.7396]], "relaxed_in": "r²SCAN", "starting_structure": "a calculated one from the Alexandria database"}, "ground_state": {"method": "r²SCAN", "program": "our DFT code", "energy_above_hull_meV_per_atom": 69, "magnetic_order": "none"}, "notes_on_the_results": {"notes": ["Within 1.5 eV of the Fermi level the density of states, per eV and atom and averaged over about 0.1 eV, is highest (0.58) at −1.00 eV. Within 1.5 eV of the Fermi level it is lowest (0.33) at +0.35 eV."]}, "run_times": {"this_property": ["Our DFT code, r²SCAN single point with density of states (20 atoms, 120 k-points, 630-point k-mesh for the density of states): 3.8 min on 16 vCPUs (Intel Xeon)."]}}